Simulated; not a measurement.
{"formula": "LaY2N3", "space_group": "C2/m", "property": "Seebeck coefficient against doping and temperature", "of": {"carriers": "holes"}, "method": {"name": "Boltzmann equation at a constant relaxation time, on HSE06's bands with spin–orbit coupling, as our own script fitted them to its levels and r²SCAN's", "program": "The DFT code and BoltzTraP2 26.3.1", "known_error": "In our tests on 16 doped crystals with gaps under 1 eV in r²SCAN, it missed 66 measured coefficients by 20 μV/K in the median, and nine in ten by under 70."}, "notes": ["BoltzTraP2 interpolated the bands from 539 k-points that symmetry leaves distinct, and misses further points near the edges by about 2 meV.", "Each mass is that of one parabolic band with as many holes and the same conductivity or Seebeck coefficient. Those are of the holes alone, and count the undoped crystal's own among them.", "The values without an axis are for grains of all orientations side by side. In so low a symmetry the axes are the conductivity's principal ones, which are found anew at each doping and temperature.", "While one sign of carrier conducts, the coefficient depends on how the relaxation time changes with energy, and not on its length. The second set of values has scattering in proportion to the density of states, which in doped crystals missed measurements by more, nearly always falling short, and sometimes had the wrong sign.", "Doping only moves the Fermi level in the static crystal's bands, which is crude at 10²¹ per cm³. Phonon drag and polarons are left out, and whether the crystal can be so doped or so heated isn't calculated."], "caution": "Some of these results are doubtful; see the notes after them.", "values": {"net_doping_per_cm3": [1e+18, 1e+19, 1e+20, 1e+21], "seebeck_coefficient_microvolt_per_K": {"300 K": [540, 347, 191, 80], "600 K": [692, 495, 306, 145], "900 K": [629, 564, 370, 189]}, "seebeck_coefficient_with_scattering_by_density_of_states_microvolt_per_K": {"300 K": [426, 235, 85, 31], "600 K": [562, 366, 185, 64], "900 K": [185, 441, 256, 100]}, "seebeck_coefficient_by_axis_microvolt_per_K": {"best conducting": {"300 K": [527, 336, 185, 80], "600 K": [687, 490, 302, 146], "900 K": [652, 564, 370, 192]}, "second": {"300 K": [548, 354, 196, 82], "600 K": [699, 502, 312, 150], "900 K": [622, 569, 375, 193]}, "third": {"300 K": [551, 357, 194, 78], "600 K": [692, 494, 304, 140], "900 K": [604, 558, 364, 181]}}, "conductivity_over_relaxation_time_1e18_per_ohm_m_s": {"300 K": [0.047, 0.47, 4.6, 45], "600 K": [0.044, 0.44, 4.4, 41], "900 K": [0.044, 0.39, 3.9, 36]}, "conductivity_over_relaxation_time_by_axis_1e18_per_ohm_m_s": {"best conducting": {"300 K": [0.061, 0.61, 5.6, 52], "600 K": [0.053, 0.53, 5.2, 48], "900 K": [0.052, 0.47, 4.6, 43]}, "second": {"300 K": [0.041, 0.41, 4.1, 42], "600 K": [0.04, 0.4, 4.0, 39], "900 K": [0.042, 0.37, 3.7, 34]}, "third": {"300 K": [0.04, 0.41, 4.1, 40], "600 K": [0.039, 0.39, 3.9, 36], "900 K": [0.039, 0.34, 3.4, 31]}}, "undoped_seebeck_coefficient_microvolt_per_K": {"600 K": -369, "900 K": -263}, "undoped_seebeck_coefficient_with_scattering_by_density_of_states_microvolt_per_K": {"600 K": -770, "900 K": -573}, "undoped_seebeck_coefficient_by_axis_microvolt_per_K": {"best conducting": {"600 K": -252, "900 K": -191}, "second": {"600 K": -425, "900 K": -291}, "third": {"600 K": -433, "900 K": -310}}, "undoped_conductivity_over_relaxation_time_1e18_per_ohm_m_s": {"600 K": 0.00042, "900 K": 0.026}, "undoped_conductivity_over_relaxation_time_by_axis_1e18_per_ohm_m_s": {"best conducting": {"600 K": 0.00043, "900 K": 0.027}, "second": {"600 K": 0.00043, "900 K": 0.027}, "third": {"600 K": 0.00042, "900 K": 0.026}}, "undoped_carriers_of_each_sign_per_cm3": {"600 K": 2900000000000000.0, "900 K": 1.9e+17}, "fermi_level_below_the_valence_band_top_eV": {"300 K": [-0.08, -0.02, 0.06, 0.19], "600 K": [-0.25, -0.13, 0.0, 0.16], "900 K": [-0.45, -0.27, -0.09, 0.12]}, "conductivity_mass_in_electron_masses": {"300 K": [0.59, 0.6, 0.61, 0.63], "600 K": [0.64, 0.64, 0.64, 0.69], "900 K": [0.72, 0.72, 0.73, 0.78]}, "seebeck_mass_in_electron_masses": {"300 K": [1.4, 1.5, 1.9, 2.8], "600 K": [2.3, 2.3, 2.5, 2.9], "900 K": [2.7, 2.7, 2.7, 2.9]}, "highest_power_factor_over_relaxation_time_1e10_W_per_m_K2_s": {"300 K": 29, "600 K": 86, "900 K": 130}, "doping_at_that_power_factor_per_cm3": {"300 K": 7e+20, "600 K": 1e+21, "900 K": 1e+21}, "seebeck_coefficient_at_that_power_factor_microvolt_per_K": {"300 K": 95, "600 K": 145, "900 K": 189}, "with_a_coefficient_of_at_least_100_microvolt_per_K": {"highest_power_factor_over_relaxation_time_1e10_W_per_m_K2_s": {"300 K": 29}, "doping_at_that_power_factor_per_cm3": {"300 K": 6e+20}, "seebeck_coefficient_at_that_power_factor_microvolt_per_K": {"300 K": 100}}, "gap_of_these_bands_eV": 1.04}, "structure": {"cell": {"a": 6.165, "b": 10.684, "c": 6.171, "beta": 109.42}, "sites": [["La", "4g", 0, 0.3328, 0], ["Y", "2a", 0, 0, 0], ["Y", "2d", 0, 0.5, 0.5], ["Y", "4h", 0, 0.1636, 0.5], ["N", "4i", 0.2358, 0, 0.7407], ["N", "8j", 0.2478, 0.161, 0.2603]], "relaxed_in": "r²SCAN", "starting_structure": "a calculated one from the Alexandria database"}, "ground_state": {"method": "r²SCAN", "program": "dft", "energy_above_hull_meV_per_atom": 50, "magnetic_order": "none"}, "notes_on_the_results": {"notes": ["The bands are r²SCAN's, corrected by a fit to HSE06's own levels at 41 k-points. Near the edges the fit misses a point that is left out of it by about 6 meV, on average.", "The bands have a gap of 1.04 eV, against a gap of 0.59 eV in r²SCAN with spin–orbit coupling. HSE06 places f bands only roughly, so these results would be unreliable if the narrow f bands of La lay near a band edge, which this calculation doesn't tell.", "Within 0.3 eV of their top, the valence bands have maxima at Γ (one valley, shared by 2 bands), at the zone-boundary point k = (0.5, 0.5, −0.5) (2 valleys, 0.09 eV lower), at Γ (one valley, 0.09 eV lower), at the zone-boundary point k = (0, 1, 0) (one valley, 0.10 eV lower) and further off at other points. Here k is in the reciprocal axes of the conventional cell. Valleys with a barrier of under 15 meV between them count as one.", "The undoped crystal's own electrons and holes change the coefficient by 10 μV/K or more up to 10¹⁸ per cm³ at 900 K, and the second set's often at heavier doping and lower temperature too. Those values hang on the gap, and on giving electrons and holes the same relaxation time.", "The undoped values hang on the gap, and the coefficient above all on the assumption that electrons and holes have the same relaxation time. At 600 K they hold only for a perfect crystal, since a real one's defects can outnumber so few carriers. At 600 K the coefficient can be tens of μV/K off, since the sums count no state over 18 kT from the Fermi level. At 300 K the gap is too wide for the sums to give them.", "The highest power factor is sought among the dopings of 10¹⁷ to 10²¹ per cm³ that give the coefficient the carriers' own sign, and leave the Fermi level within 0.5 eV of the gap. At 600 and 900 K it is still rising at one of those limits. At 300 K its coefficient is under 100 μV/K in size, so the carriers' own conduction of heat would leave a poor thermoelectric.", "The remaining notes are on the crystal's structure and ground state.", "At its size, the gap in r²SCAN is typically 20 to 40% too narrow, by our tests, and can be under half the real one."]}, "run_times": {"this_property": ["r²SCAN+SOC single point with band energies, 8 runs (12 atoms, 96 k-points): from 9 s (bands at 10 k-points) to 46 s (bands at 128 k-points) on 16 vCPUs, summing to 3.6 min.", "Gaussian-process model of a hybrid's correction to the bands, 3 runs: 2 s each on 4 vCPUs (AMD EPYC), summing to 6 s.", "HSE06+SOC single point with band energies, 2 runs (12 atoms, 3×3×3 k-mesh, light settings): 69 s (bands at 18 k-points) and 95 s (bands at 13 k-points) on 16 vCPUs.", "BoltzTraP2, band interpolation and Boltzmann transport (12 atoms, 10 bands, 539 irreducible k-points): 7 s on 4 vCPUs (AMD EPYC).", "BoltzTraP2, band interpolation and search for valleys (12 atoms, 10 bands, 539 irreducible k-points): 4 s on 4 vCPUs (AMD EPYC).", "Together these used 1.7 vCPU-hours."]}}